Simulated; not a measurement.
{"formula": "Rb2Ag2NpS4", "space_group": "C2/m", "property": "relaxed structure and formation energy", "method": {"name": "r²SCAN+rVV10", "program": "dft", "known_error": "On compounds of Pa to Cm in our tests, with or without rVV10, it missed over 50 measured formation enthalpies by 0.07 to 0.08 eV per atom and 147 volumes by 2.2% on average."}, "notes": ["A learned potential took the relaxation's first steps, and DFT finished it. No distortion of lower symmetry was looked for, except any that an order of spins or orbitals brings, so the crystal may be unstable against one.", "The values with spin–orbit coupling rest on a further run, with no atom moved and the spins started along c. All the others leave it out. With Pa to Cm we haven't tested the coupling's effect on the formation energy against measurement, and it can differ much between functionals and between programs.", "The hull is built from a list of measured and predicted phases of these elements, in the same method. Most of those were relaxed by a learned potential and then loosely by DFT, which in a few left the potential's cell as it was.", "In our tests the cohesive energies of 22 transition metals missed by 0.4 eV per atom on average, and a compound carries its elements' errors in proportion.", "In our tests the cohesive energies of Th to Cm missed by up to 1 eV per atom.", "A label such as S1 counts that element's sites, in the structure's order.", "The formation energy is relative to bcc Rb, fcc Ag, α-Np and orthorhombic S₈.", "Our list of phases has no other structure of this formula, so none was compared.", "A partly filled 5f shell has several states in r²SCAN, and a calculation can end in one that is up to 0.1 eV per atom above the lowest, with another gap and another ranking of the magnetic orders.", "The moments on neptunium are the spins alone, without the orbital moment, which opposes the spin and is usually as large or larger. The real moments on neptunium, and their order, may be quite different, or they may vanish.", "Neptunium has no stable isotope, so this crystal is radioactive.", "r²SCAN+rVV10 can choose the wrong magnetic order, or give one to a crystal that really has none."], "structure": {"cell": {"a": 14.947, "b": 4.109, "c": 7.815, "beta": 109.94}, "sites": [["Rb", "4i", 0.1352, 0, 0.5671], ["Ag", "4i", 0.3195, 0, 0.0191], ["Np", "2a", 0, 0, 0], ["S", "4i", 0.1901, 0, 0.1865], ["S", "4i", 0.4892, 0, 0.2299]], "relaxed_in": "r²SCAN+rVV10", "before_relaxation": {"source": "a calculated one from the Alexandria database", "space_group": "C2/m", "cell": {"a": 15.103, "b": 4.151, "c": 7.923, "beta": 109.65}, "sites": [["Rb", "4i", 0.1358, 0, 0.5674], ["Ag", "4i", 0.321, 0, 0.0185], ["Np", "2a", 0, 0, 0], ["S", "4i", 0.1888, 0, 0.1835], ["S", "4i", 0.4905, 0, 0.2237]]}}, "values": {"formation_energy_eV_per_atom": -1.249, "energy_above_hull_meV_per_atom": 0, "cohesive_energy_eV_per_atom": 4.05, "band_gap_eV": 1.0, "gap_is_direct": false, "least_direct_gap_eV": 1.09, "density_g_per_cm3": 5.54, "volume_Å3_per_atom": 25.06, "magnetic_order": "antiferromagnetic", "kind_of_order_is_decided_in_this_method": true, "net_moment_μB_per_formula_unit": 0.0, "formation_energy_with_spin_orbit_eV_per_atom": -1.242, "band_gap_with_spin_orbit_eV": 0.92, "dimensions_of_bonding": 3, "is_polar": false, "nearest_neighbours_Å": {"Ag–S": 2.51, "Np–S": 2.71, "Rb–S": 3.34}, "neighbours": {"Rb": "7 S at 3.34 to 3.49 Å", "Ag": "4 S (1 at 2.51, 2 at 2.58 and 1 at 2.68 Å), 2 Ag at 2.86 Å and 2 Np at 3.43 Å [AgS₄ tetrahedron, angles 104 to 115°]", "Np": "6 S (2 at 2.71 and 4 at 2.77 Å) and 4 Ag at 3.43 Å [NpS₆ octahedron, angles 84 to 96°]", "S1": "3 Ag (2 at 2.58 and 1 at 2.68 Å), 1 Np at 2.71 Å and 3 Rb (1 at 3.34 and 2 at 3.36 Å)", "S2": "1 Ag at 2.51 Å, 2 Np at 2.77 Å and 4 Rb (2 at 3.46 and 2 at 3.49 Å)"}, "shortest_distances_of_other_pairs_Å": {"Rb–Ag": 3.67, "Rb–Rb": 3.81}, "lowest_mixture_of_other_formulas": [{"formula": "RbAgNpS3", "space_group": "Cmcm", "share_of_atoms": 0.444, "formation_energy_eV_per_atom": -1.44, "structure_is_by_analogy": true}, {"formula": "Rb2Ag4S3", "space_group": "C2/m", "share_of_atoms": 0.333, "formation_energy_eV_per_atom": -0.6, "structure_is_from": "the Materials Project"}, {"formula": "Rb2NpS3", "space_group": "C2/m", "share_of_atoms": 0.222, "formation_energy_eV_per_atom": -1.73, "structure_is_from": "Alexandria"}], "energy_above_that_mixture_meV_per_atom": -25}, "notes_on_the_results": {"notes": ["Through its 4 S, Ag shares edges with 2 Ag and 2 Np, and corners with 2 Ag (Ag–S–Ag 105°) and 1 Np. Through its 6 S, Np shares edges with 4 Ag and 2 Np, and corners with 2 Ag. That count leaves out Rb.", "Its gap is called direct or indirect in the zone of the magnetic cell, which is twice as large as the crystal's primitive cell and folds its bands. r²SCAN puts the filled 5f levels of neptunium too high and the empty ones too low, so the real gap may be much wider than r²SCAN's."]}, "run_times": {"relaxation_and_ground_state": ["The learned potential PET-OMat, first guess at the structure, which DFT may not use (9 atoms): 12 s on 4 vCPUs (Intel Xeon).", "r²SCAN+rVV10 single point, 7 runs (9 atoms): from 28 s (60 k-points, light settings) to 90 s (48 k-points, spin-polarised) on 4 vCPUs (Intel Xeon), summing to 7.8 min.", "r²SCAN+rVV10 single point, 8 runs (spin-polarised): from 15 s (18 atoms, 36 k-points, light settings) to 1.8 min (18 atoms, 100 k-points) on 16 vCPUs, summing to 6.3 min.", "r²SCAN+rVV10 relaxation, 2 runs (spin-polarised): 90 s (18 atoms, 3×3×3 k-mesh, 5 steps) and 2.2 min (9 atoms, 80 k-points, 7 steps) on 16 vCPUs.", "r²SCAN+rVV10 single point with band energies, 3 runs (18 atoms, spin-polarised): from 87 s (100 k-points, bands at 36 k-points) to 4.1 min (100 k-points, bands at 125 k-points) on 16 vCPUs, summing to 7.3 min.", "r²SCAN+rVV10+SOC single point with band energies (18 atoms, 18 k-points, bands at 12 k-points): 2.9 min on 16 vCPUs (AMD EPYC).", "Together these used 5.9 vCPU-hours."]}}